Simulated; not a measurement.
{"material": "amorphous SiO₂/largely crystalline HfO₂ with an oxide layer of 75% Pa and 25% B", "family": "dipole layers between amorphous silica and largely crystalline hafnia", "design": {"dopant": "B", "codopant": "Pa", "share": 75}, "added_cations_1e14_per_cm2": {"B": 1.81, "Pa": 5.44}, "method": "Learned potentials made this structure. NEP89 quenched the two films, and PET-MAD relaxed them, and then, with every mass set to 25 u, melted the middle of the stack at 5000 K, held it at 3200 K for 4.5 ps, cooled it to 1400 K in 9 ps and then to 100 K, and relaxed it. r²SCAN at 500 eV (PAW, Γ point, dipole correction) then relaxed it for up to 12 steps, towards 0.12 eV/Å. Atoms tagged 0 stayed where the potentials put them, and those tagged 2 moved as one body. The undoped stacks' and crystalline oxides' values were calculated beforehand in the DFT code, with the same PAW files. A threshold shift is the vacuum step of a blank, which is the same stack with a layer of HfO₂, less this stack's.", "check_against_measurements": "This method missed its check: for six elements, differences between mean shifts were 0.32 V off, where 0.25 was allowed and predicting no change gives 0.44. That supports a large change's direction, and not its size. The other quantities are unchecked. No measured shift was compared for B. No measured shift was compared for Pa.", "limits": "There is no silicon channel, gate metal or fixed charge, and the layer was put at the interface by hand. The potentials have no explicit long-range electrostatics. PET-MAD's energies favour large dipoles more than r²SCAN's do, so it probably exaggerates differences between layers. The slab's free faces can set its gap. The melt's height is fixed by an assumed volume for each oxide, which the added thickness mostly repeats.", "note": "This is one small glass. Its step scatters from glass to glass by 0.6 to 1.2 V, depending on the layer, so only the mean of many is a prediction. A state's shares are as the DFT code divides it among the atoms, and another division would give other shares.", "zero_of_the_shifts": "The blank only adds HfO₂ to HfO₂, which should shift nothing, yet its vacuum step lies 0.26 ± 0.05 V from that of the stack with no layer, for an unknown cause. So the zero of these shifts is unsure by about that much, and those from the blank were mostly more negative than the measured ones. This layer's mean shift is negative from the blank and positive from the stack with no layer, so the calculation doesn't show which way it moves a threshold.", "threshold_shift_of_all_cells_V": {"mean": -0.244, "standard_error": 0.064, "cells": 126, "mean_from_the_stack_with_no_layer": 0.022}, "r2SCAN": {"vacuum_step_hafnia_less_silica_eV": -1.423, "slab_gap_eV": 2.761, "highest_filled_state_shares": {"Si": 0.0, "O": 0.94, "Hf": 0.05, "Pa": 0.01, "B": 0.0}, "lowest_empty_state_shares": {"Si": 0.0, "O": 0.09, "Hf": 0.0, "Pa": 0.91, "B": 0.0}, "threshold_shift_V": 0.175, "largest_force_left_eV_per_angstrom": 0.095, "dopants": {"B": {"effective_coordination_number": 2.82, "oxygen_bond_angstrom": 1.364, "share_of_its_oxygens_on_Si": 0.17, "share_of_its_oxygens_on_Hf": 0.83}, "Pa": {"effective_coordination_number": 4.73, "oxygen_bond_angstrom": 2.131, "share_of_its_oxygens_on_Si": 0.36, "share_of_its_oxygens_on_Hf": 0.5}}, "Si_O_Si_bridges": 41, "oxygens_on_one_Si": 14, "O_O_bonds": 0}, "structure_from_the_learned_potentials": {"cell_angstrom": [10.5, 10.5, 29.0], "elements": "Si O O O O O O Si O Si O O Si O Si Si O O O O O O O Si O Si Si Si O Si O O Si O Si O O O Si Si O O O O O O Si Si O O O O O O Si Si O O O O O Si Si O O O O Si O Si O Si Hf O O Hf O O Hf Hf Hf O O Hf O O Hf O O O O O O Hf Hf O O Hf O O O O O O O O Hf O O Hf O O Hf Hf O O Hf O O O O O O Hf O Hf O O O Hf O O O Hf Hf Hf Hf O O O O O Hf Hf Pa O O B O O Pa O O O B O Pa O O Pa O O Pa O O O O O O Pa", "tags": "11101010101011101001100101010110001111101001011000011100110100110100000121111222111222112121221211121112111222122122121122212111121221212121222211111111111111111111111111", "positions_angstrom": [[3.325, 3.306, 12.359], [3.435, 9.751, 9.713], [5.455, 2.275, 14.756], [4.388, 4.452, 5.906], [7.091, 5.108, 12.576], [7.135, 4.186, 5.839], [0.951, 2.518, 9.278], [8.097, 5.47, 6.214], [4.807, 3.15, 11.587], [2.338, 1.19, 5.65], [6.301, 1.574, 9.652], [5.652, 2.505, 7.283], [5.761, 7.634, 9.46], [6.856, 8.776, 9.934], [8.41, 5.515, 11.629], [0.326, 8.301, 8.275], [6.918, 1.857, 12.254], [5.387, 7.601, 7.884], [7.51, 8.94, 6.817], [8.535, 9.903, 14.354], [2.332, 8.107, 11.637], [2.685, 3.723, 7.618], [7.8, 0.941, 7.408], [1.011, 2.274, 10.889], [9.202, 10.196, 5.262], [5.731, 1.819, 11.172], [0.176, 9.542, 5.593], [9.215, 9.508, 15.769], [9.549, 5.746, 5.513], [3.307, 0.642, 10.443], [8.539, 7.126, 11.337], [5.148, 8.707, 5.622], [6.307, 1.23, 8.055], [0.181, 9.492, 7.207], [2.911, 8.297, 10.165], [2.013, 3.46, 11.431], [9.499, 8.377, 9.229], [6.652, 6.359, 9.819], [7.355, 5.181, 8.979], [5.132, 10.328, 5.878], [2.06, 0.556, 20.272], [1.743, 5.409, 5.678], [5.978, 4.854, 8.12], [7.338, 4.037, 16.146], [0.517, 6.892, 7.485], [3.478, 1.829, 9.333], [2.44, 8.017, 13.239], [0.481, 6.482, 5.911], [0.49, 7.967, 5.125], [2.345, 2.781, 5.193], [3.814, 0.568, 5.333], [4.298, 7.449, 10.14], [1.655, 8.152, 9.18], [1.115, 7.264, 13.802], [2.765, 4.144, 6.048], [6.256, 7.944, 6.553], [3.029, 2.087, 13.364], [3.724, 7.116, 13.74], [8.501, 5.274, 7.79], [1.855, 0.865, 11.122], [6.557, 0.323, 5.215], [7.849, 10.387, 6.146], [3.592, 5.667, 14.448], [8.8, 9.792, 11.394], [1.267, 0.123, 5.021], [8.193, 4.58, 10.254], [5.297, 0.058, 7.504], [2.272, 2.344, 8.363], [1.971, 1.234, 7.234], [5.749, 4.013, 6.729], [7.004, 6.656, 5.934], [8.428, 8.508, 10.48], [9.959, 2.232, 23.544], [4.72, 0.21, 19.482], [4.354, 5.188, 18.755], [0.748, 5.8, 19.756], [2.116, 9.364, 18.215], [3.561, 3.981, 23.971], [2.118, 7.48, 22.449], [4.709, 5.729, 23.537], [10.436, 5.698, 14.247], [7.399, 7.385, 20.297], [4.772, 7.627, 20.248], [9.957, 5.731, 23.553], [5.959, 5.73, 21.952], [6.001, 0.479, 23.918], [0.698, 2.142, 19.842], [1.572, 3.988, 20.274], [8.809, 7.483, 23.979], [7.916, 9.356, 18.802], [8.812, 0.488, 23.979], [6.991, 2.154, 18.242], [8.81, 3.98, 23.974], [4.708, 9.227, 23.543], [0.96, 9.233, 19.805], [0.708, 9.225, 21.967], [0.219, 0.983, 13.947], [8.077, 3.997, 18.324], [4.59, 0.669, 11.464], [0.752, 3.983, 23.917], [2.19, 0.539, 16.086], [4.795, 5.069, 15.379], [9.398, 5.457, 19.058], [3.236, 9.228, 22.155], [1.796, 5.685, 18.065], [4.558, 10.426, 16.768], [5.273, 8.49, 16.214], [8.488, 2.233, 22.155], [0.752, 0.482, 23.917], [7.374, 7.482, 22.446], [9.339, 2.662, 19.346], [3.56, 7.48, 23.97], [9.96, 9.231, 23.554], [5.795, 6.021, 19.842], [8.487, 9.234, 22.168], [3.233, 5.73, 22.154], [8.486, 0.749, 18.647], [0.715, 2.23, 21.962], [2.293, 5.552, 15.399], [7.118, 0.6, 20.346], [0.707, 5.734, 21.965], [3.239, 2.229, 22.16], [6.002, 3.986, 23.918], [5.73, 2.074, 19.789], [3.561, 0.478, 23.974], [5.971, 9.152, 19.779], [2.649, 9.498, 13.812], [10.125, 0.274, 19.685], [9.709, 5.096, 12.467], [7.375, 0.483, 22.451], [1.774, 7.44, 20.392], [8.486, 5.733, 22.164], [6.0, 7.476, 23.913], [8.315, 7.394, 18.414], [7.372, 3.983, 22.445], [3.171, 0.61, 18.076], [4.708, 2.23, 23.55], [6.791, 3.963, 20.149], [5.962, 2.236, 21.967], [7.061, 5.768, 18.198], [0.751, 7.482, 23.927], [5.962, 9.226, 21.96], [2.123, 3.979, 22.445], [2.124, 0.479, 22.446], [0.789, 2.041, 15.698], [5.402, 9.655, 14.491], [8.328, 2.667, 14.498], [7.79, 7.219, 15.263], [6.016, 8.11, 18.001], [1.543, 2.122, 18.018], [3.955, 0.53, 14.552], [9.282, 2.997, 16.765], [6.464, 7.187, 15.233], [0.42, 3.78, 14.755], [8.359, 3.188, 15.774], [9.114, 0.282, 16.774], [1.438, 7.481, 16.654], [10.319, 7.853, 18.743], [8.606, 6.488, 14.507], [8.942, 0.88, 12.857], [3.641, 4.655, 13.168], [10.053, 2.13, 11.515], [3.415, 4.242, 17.281], [2.927, 2.964, 15.885], [10.384, 6.293, 16.275], [4.162, 2.498, 18.536], [8.336, 8.153, 16.304], [0.25, 9.062, 15.767], [3.501, 7.723, 16.434], [6.318, 3.868, 14.016]]}, "structure_after_r2SCAN": {"cell_angstrom": [10.5, 10.5, 29.0], "elements": "Si O O O O O O Si O Si O O Si O Si Si O O O O O O O Si O Si Si Si O Si O O Si O Si O O O Si Si O O O O O O Si Si O O O O O O Si Si O O O O O Si Si O O O O Si O Si O Si Hf O O Hf O O Hf Hf Hf O O Hf O O Hf O O O O O O Hf Hf O O Hf O O O O O O O O Hf O O Hf O O Hf Hf O O Hf O O O O O O Hf O Hf O O O Hf O O O Hf Hf Hf Hf O O O O O Hf Hf Pa O O B O O Pa O O O B O Pa O O Pa O O Pa O O O O O O Pa", "tags": "11101010101011101001100101010110001111101001011000011100110100110100000121111222111222112121221211121112111222122122121122212111121221212121222211111111111111111111111111", "positions_angstrom": [[3.412, 3.402, 12.321], [3.462, 9.806, 9.718], [5.557, 2.429, 14.808], [4.388, 4.452, 5.906], [7.279, 5.139, 12.6], [7.135, 4.186, 5.839], [0.966, 2.549, 9.286], [8.097, 5.47, 6.214], [4.866, 3.222, 11.504], [2.338, 1.19, 5.65], [6.339, 1.589, 9.647], [5.652, 2.505, 7.283], [5.76, 7.653, 9.456], [6.851, 8.812, 9.891], [8.54, 5.617, 11.6], [0.326, 8.301, 8.275], [6.942, 1.927, 12.251], [5.387, 7.601, 7.884], [7.51, 8.94, 6.817], [8.638, 9.947, 14.238], [2.292, 8.192, 11.583], [2.685, 3.723, 7.618], [7.8, 0.941, 7.408], [1.071, 2.356, 10.896], [9.202, 10.196, 5.262], [5.768, 1.872, 11.15], [0.176, 9.542, 5.593], [9.334, 9.658, 15.672], [9.549, 5.746, 5.513], [3.339, 0.69, 10.455], [8.518, 7.227, 11.331], [5.148, 8.707, 5.622], [6.307, 1.23, 8.055], [0.181, 9.492, 7.207], [2.921, 8.348, 10.126], [2.074, 3.548, 11.426], [9.506, 8.398, 9.224], [6.635, 6.37, 9.823], [7.361, 5.206, 8.982], [5.132, 10.328, 5.878], [2.254, 0.728, 20.118], [1.743, 5.409, 5.678], [5.978, 4.854, 8.12], [7.547, 4.231, 16.005], [0.517, 6.892, 7.485], [3.494, 1.86, 9.329], [2.539, 8.172, 13.166], [0.481, 6.482, 5.911], [0.49, 7.967, 5.125], [2.345, 2.781, 5.193], [3.814, 0.568, 5.333], [4.298, 7.491, 10.141], [1.687, 8.202, 9.127], [1.217, 7.521, 13.839], [2.765, 4.144, 6.048], [6.256, 7.944, 6.553], [3.161, 2.199, 13.356], [3.822, 7.228, 13.571], [8.501, 5.274, 7.79], [1.9, 0.944, 11.15], [6.557, 0.323, 5.215], [7.849, 10.387, 6.146], [3.687, 5.814, 14.343], [8.779, 9.907, 11.319], [1.267, 0.123, 5.021], [8.263, 4.667, 10.249], [5.297, 0.058, 7.504], [2.272, 2.344, 8.363], [1.971, 1.234, 7.234], [5.749, 4.013, 6.729], [7.004, 6.656, 5.934], [8.42, 8.583, 10.444], [10.152, 2.421, 23.41], [4.91, 0.388, 19.341], [4.578, 5.299, 18.674], [0.949, 5.981, 19.642], [2.286, 9.509, 18.066], [3.754, 4.17, 23.837], [2.312, 7.669, 22.315], [4.903, 5.918, 23.403], [10.611, 5.854, 14.171], [7.6, 7.574, 20.176], [4.959, 7.814, 20.151], [10.151, 5.92, 23.418], [6.152, 5.919, 21.818], [6.194, 0.668, 23.784], [0.866, 2.315, 19.717], [1.768, 4.162, 20.119], [9.003, 7.672, 23.845], [8.092, 9.531, 18.667], [9.006, 0.677, 23.845], [7.157, 2.344, 18.109], [9.004, 4.169, 23.84], [4.901, 9.416, 23.408], [1.142, 9.406, 19.674], [0.902, 9.414, 21.833], [0.213, 1.097, 13.957], [8.275, 4.181, 18.229], [4.629, 0.73, 11.474], [0.946, 4.172, 23.783], [2.448, 0.752, 15.923], [4.873, 5.227, 15.305], [9.601, 5.629, 18.954], [3.43, 9.417, 22.021], [1.992, 5.896, 17.946], [4.727, 10.494, 16.67], [5.447, 8.567, 16.134], [8.682, 2.422, 22.021], [0.946, 0.67, 23.783], [7.568, 7.671, 22.311], [9.514, 2.836, 19.241], [3.754, 7.668, 23.836], [10.153, 9.42, 23.42], [5.991, 6.229, 19.708], [8.681, 9.423, 22.034], [3.426, 5.919, 22.02], [8.651, 0.927, 18.526], [0.909, 2.419, 21.828], [2.348, 5.742, 15.236], [7.291, 0.794, 20.207], [0.9, 5.923, 21.831], [3.433, 2.418, 22.026], [6.195, 4.175, 23.783], [5.901, 2.265, 19.643], [3.755, 0.667, 23.839], [6.162, 9.334, 19.668], [2.839, 9.652, 13.688], [10.303, 0.446, 19.549], [9.921, 5.296, 12.348], [7.569, 0.672, 22.317], [1.966, 7.629, 20.266], [8.68, 5.922, 22.03], [6.194, 7.665, 23.779], [8.517, 7.564, 18.295], [7.566, 4.172, 22.311], [3.337, 0.757, 17.972], [4.901, 2.419, 23.416], [6.991, 4.145, 20.014], [6.155, 2.425, 21.833], [7.278, 5.944, 18.071], [0.945, 7.671, 23.793], [6.155, 9.415, 21.826], [2.316, 4.168, 22.31], [2.318, 0.668, 22.312], [0.918, 2.209, 15.608], [5.566, 9.73, 14.401], [8.395, 2.723, 14.43], [7.951, 7.347, 15.148], [6.189, 8.213, 17.929], [1.656, 2.225, 17.882], [4.151, 0.621, 14.505], [9.457, 3.125, 16.646], [6.629, 7.257, 15.151], [0.514, 3.902, 14.591], [8.512, 3.312, 15.669], [9.191, 0.455, 16.632], [1.579, 7.685, 16.543], [10.526, 8.024, 18.61], [8.791, 6.664, 14.379], [8.989, 0.959, 12.802], [3.789, 4.758, 13.095], [10.109, 2.23, 11.524], [3.56, 4.447, 17.214], [2.902, 3.252, 15.83], [10.533, 6.472, 16.19], [4.311, 2.644, 18.375], [8.474, 8.299, 16.198], [0.385, 9.278, 15.746], [3.684, 7.779, 16.289], [6.408, 3.959, 13.993]]}, "run_times": ["melt and quench of 2 cells with the learned potential PET-MAD, 64 runs (170 atoms): 2,174 to 5,826 s each on 4 vCPUs (AMD EPYC, Intel Xeon).", "r²SCAN relaxation, 128 runs (170 atoms): 224 to 2,794 s each on 16 vCPUs (AMD EPYC, Intel Xeon).", "HSE06 single point, 4 runs (170 atoms): 547 to 1,471 s each on 16 vCPUs (AMD EPYC, Intel Xeon)."]}